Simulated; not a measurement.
{"film": "amorphous In–Zn oxide (In:Zn = 1:3)", "defect": "an oxygen vacancy", "method": "Plane-wave PAW DFT in VASP 6.6.1, with the potentials In_d, Ga_d_GW, Zn, O and H, at 450 eV, in a periodic amorphous cell of about 72 metal atoms, made self-consistent at the one k-point (¼, ¼, ¼). Each run begins with a rough one in PBEsol, which in a charged cell gives a BRMIX warning, as it starts from neutral atoms. Every run is a single point at a structure that r²SCAN relaxed in our DFT code, in a cell that a learned potential had quenched. A defect's structure is a minimum from a search about one site. It needn't be the lowest there, nor its charge the stable one. The cell has one defect for about 100 O, and a uniform background cancels any charge. Its O are matched to the perfect film's by the least movement, which also names any vacant site, and a distance from the defect is from the nearest of that site and its H. The O K edge is the absorption of X-rays by one O's 1s electron, in the dipole approximation, as the mean of three polarisations. The cell is made self-consistent, without spin, with a whole 1s electron or half of one taken from that O and from the cell, in the meta-GGA r²SCAN or LAK. With that density held, the empty levels are found at four special k-points. A line's energy is its level, plus the cost in total energy of the whole hole in the same functional, plus one constant for each method, which puts crystalline ZnO's highest peak at 537.6 eV, the median of seven published spectra, which span 1.1 eV. Lines are Gaussians, 1 eV wide at half height, and there are no vibrations or excitations of a second electron. Everything is for 528 to 548 eV. The edge is where the cross-section first reaches 0.25 Mb, the mean energy is weighted by it, and a peak is a maximum that stands out by 3% of the highest. An initial-state shift is the depth of r²SCAN's 1s level with no hole, less the mean in the perfect cell. For that, the levels of the half of the atoms that lie furthest from the defect are aligned with the perfect cell's. The O is the hydroxyl's, or at a vacancy the one within 4 Å whose level the vacancy changes most, up or down. It's compared with the O at the same site of the perfect film. A film's spectrum would be the mean over all its O. In, Ga and Zn count as bonded to O within 2.65, 2.35 and 2.5 Å, and to H within 2.45, 2.2 and 2.25, and H to O within 1.3. Sites with no such form, which can be most of them, give no value. Two sites that lead to one form count once, and a quantity is over those that have it in all its methods.", "film's_making": "The film is modelled by 7 cubic, periodic and stoichiometric cells of 153 atoms, with no surface and no hydrogen of their own. A learned potential cooled each from a melt, at 30 K/ps from 1,900 to 700 K, at no pressure. Most compositions were cooled more slowly, but those like this one then tend to crystallise. 3 more of this film's cells were dropped for beginning to crystallise. r²SCAN relaxed the cells to zero pressure, though a cube keeps a shear stress of about 1 GPa, and aged them: it put a vacancy (neutral, and +2) or a proton at each O, or a hydride beside each metal atom, relaxed, undid that and relaxed again, and kept any form that was over 0.04 eV lower with no O–O or metal–metal bond. A wider search can still find lower ones. A sputtered or ALD film isn't made so, and its structure may differ.", "known_errors": "At three sites in r²SCAN with a whole hole, a 3×3×3 mesh in place of the four k-points changed the cross-section by 1% on average, and moved the edge and peaks by at most 0.1 eV, though a faint peak can come or go. No larger cell was tried, and no second code has repeated a spectrum.", "lab_check": "Six measured peaks of crystalline β-Ga₂O₃, In₂O₃ and Mg(OH)₂ were compared with our nearest ones. On the scale that we had fixed beforehand, from the highest peaks of ZnO and MgO, r²SCAN's with a whole hole were 1.0 eV off on average, or 30% of the peaks' spacing, which misses our bar of 15%. That matched different peaks of MgO, so after seeing the spectra we set the scale here on ZnO alone. On it the miss is 0.5 eV (15%) with a whole hole in either functional, which is no fresh test. Half a hole does as well on the oxides, but gives no separate first peak in the hydroxide. The heights weren't checked, and we found no measured spectrum of a film like these or of a defect.", "summary_of": "O K edges", "density_g/cm³": 6.03, "cells": 7, "the change from the perfect film in the edge of the most changed O within 4 Å at charge +2, in eV": {"values": 34, "how_many_of_those_are_of_a_form_that": {"leaves a lasting rearrangement of the film": 11, "lies over another that a wider search found at its site": 8}, "mean": {"r²SCAN, whole hole": -0.16, "r²SCAN, half a hole": -0.18, "LAK, whole hole": -0.21}, "standard_deviation": {"r²SCAN, whole hole": 0.36, "r²SCAN, half a hole": 0.39, "LAK, whole hole": 0.37}, "least": {"r²SCAN, whole hole": -1.01, "r²SCAN, half a hole": -1.07, "LAK, whole hole": -1.2}, "most": {"r²SCAN, half a hole": 0.53, "LAK, whole hole": 0.44}, "mean_by_the_atom's_neighbours,_or_for_a_hydroxyl's_H_by_its_O's": {"In2Zn2 (8 values)": {"r²SCAN, whole hole": -0.14, "r²SCAN, half a hole": -0.18, "LAK, whole hole": -0.18}, "InZn3 (14 values)": {"r²SCAN, whole hole": 0.07, "r²SCAN, half a hole": 0.06, "LAK, whole hole": 0.03}, "Zn4 (8 values)": {"r²SCAN, whole hole": -0.29, "r²SCAN, half a hole": -0.31, "LAK, whole hole": -0.36}}}, "the change from the perfect film in the edge of the most changed O within 4 Å at charge 0, in eV": {"values": 27, "how_many_of_those_are_of_a_form_that": {"is shallow in r²SCAN, and may ionise in a larger cell": 15, "relaxes to another structure in HSE06": 1, "leaves a lasting rearrangement of the film": 7}, "mean": {"r²SCAN, whole hole": -0.24, "r²SCAN, half a hole": -0.32, "LAK, whole hole": -0.24}, "standard_deviation": {"r²SCAN, whole hole": 0.26, "r²SCAN, half a hole": 0.32}, "most": {"LAK, whole hole": 0.3}, "mean_by_the_atom's_neighbours,_or_for_a_hydroxyl's_H_by_its_O's": {"In2Zn2 (3 values)": {"r²SCAN, whole hole": -0.33, "r²SCAN, half a hole": -0.5, "LAK, whole hole": -0.35}, "In3Zn (4 values)": {"r²SCAN, whole hole": -0.45, "LAK, whole hole": -0.46}, "InZn3 (11 values)": {"r²SCAN, whole hole": -0.2, "r²SCAN, half a hole": -0.29, "LAK, whole hole": -0.22}, "Zn4 (7 values)": {"r²SCAN, whole hole": -0.15, "r²SCAN, half a hole": -0.21, "LAK, whole hole": -0.11}}}, "the change from the perfect film in the mean energy of the most changed O within 4 Å at charge +2, in eV": {"values": 34, "how_many_of_those_are_of_a_form_that": {"leaves a lasting rearrangement of the film": 11, "lies over another that a wider search found at its site": 8}, "mean": {"r²SCAN, whole hole": -0.06, "r²SCAN, half a hole": -0.12, "LAK, whole hole": -0.07}, "standard_deviation": {"r²SCAN, whole hole": 0.29, "r²SCAN, half a hole": 0.31, "LAK, whole hole": 0.28}, "least": {"r²SCAN, whole hole": -1.03, "r²SCAN, half a hole": -1.16, "LAK, whole hole": -1.01}, "mean_by_the_atom's_neighbours,_or_for_a_hydroxyl's_H_by_its_O's": {"In2Zn2 (8 values)": {"r²SCAN, whole hole": -0.01, "r²SCAN, half a hole": -0.1, "LAK, whole hole": -0.03}, "InZn3 (14 values)": {"r²SCAN, whole hole": -0.01, "r²SCAN, half a hole": -0.06, "LAK, whole hole": -0.02}, "Zn4 (8 values)": {"r²SCAN, whole hole": -0.1, "r²SCAN, half a hole": -0.13, "LAK, whole hole": -0.1}}}, "the change from the perfect film in the mean energy of the most changed O within 4 Å at charge 0, in eV": {"values": 27, "how_many_of_those_are_of_a_form_that": {"is shallow in r²SCAN, and may ionise in a larger cell": 15, "relaxes to another structure in HSE06": 1, "leaves a lasting rearrangement of the film": 7}, "mean": {"r²SCAN, whole hole": -0.04, "r²SCAN, half a hole": -0.13, "LAK, whole hole": -0.03}, "standard_deviation": {"r²SCAN, whole hole": 0.16, "r²SCAN, half a hole": 0.17, "LAK, whole hole": 0.16}, "least": {"r²SCAN, whole hole": -0.55, "r²SCAN, half a hole": -0.63, "LAK, whole hole": -0.53}, "most": {"r²SCAN, whole hole": 0.13, "r²SCAN, half a hole": 0.13, "LAK, whole hole": 0.15}, "mean_by_the_atom's_neighbours,_or_for_a_hydroxyl's_H_by_its_O's": {"In2Zn2 (3 values)": {"r²SCAN, whole hole": -0.16, "r²SCAN, half a hole": -0.26, "LAK, whole hole": -0.15}, "In3Zn (4 values)": {"r²SCAN, whole hole": -0.02, "r²SCAN, half a hole": -0.12, "LAK, whole hole": -0.02}, "InZn3 (11 values)": {"r²SCAN, whole hole": -0.01, "r²SCAN, half a hole": -0.1, "LAK, whole hole": -0.01}, "Zn4 (7 values)": {"r²SCAN, whole hole": -0.06, "r²SCAN, half a hole": -0.13, "LAK, whole hole": -0.06}}}, "the edge of the most changed O within 4 Å at charge +2, in eV": {"values": 34, "how_many_of_those_are_of_a_form_that": {"leaves a lasting rearrangement of the film": 11, "lies over another that a wider search found at its site": 8}, "mean": {"r²SCAN, whole hole": 531.58, "r²SCAN, half a hole": 531.37, "LAK, whole hole": 531.47}, "standard_deviation": {"r²SCAN, whole hole": 0.28, "r²SCAN, half a hole": 0.29, "LAK, whole hole": 0.28}, "least": {"r²SCAN, whole hole": 530.9, "r²SCAN, half a hole": 530.68, "LAK, whole hole": 530.71}, "most": {"r²SCAN, whole hole": 532.1, "r²SCAN, half a hole": 531.89, "LAK, whole hole": 531.96}, "mean_by_the_atom's_neighbours,_or_for_a_hydroxyl's_H_by_its_O's": {"In2Zn2 (8 values)": {"r²SCAN, whole hole": 531.53, "r²SCAN, half a hole": 531.3, "LAK, whole hole": 531.46}, "InZn3 (14 values)": {"r²SCAN, whole hole": 531.75, "r²SCAN, half a hole": 531.53, "LAK, whole hole": 531.63}, "Zn4 (8 values)": {"r²SCAN, whole hole": 531.59, "r²SCAN, half a hole": 531.39, "LAK, whole hole": 531.42}}}, "the edge of the most changed O within 4 Å at charge 0, in eV": {"values": 27, "how_many_of_those_are_of_a_form_that": {"is shallow in r²SCAN, and may ionise in a larger cell": 15, "relaxes to another structure in HSE06": 1, "leaves a lasting rearrangement of the film": 7}, "mean": {"r²SCAN, whole hole": 531.61, "r²SCAN, half a hole": 531.35, "LAK, whole hole": 531.54}, "standard_deviation": {"r²SCAN, whole hole": 0.36, "r²SCAN, half a hole": 0.41, "LAK, whole hole": 0.37}, "most": {"r²SCAN, whole hole": 532.39, "r²SCAN, half a hole": 532.31, "LAK, whole hole": 532.33}, "mean_by_the_atom's_neighbours,_or_for_a_hydroxyl's_H_by_its_O's": {"In2Zn2 (3 values)": {"r²SCAN, whole hole": 531.68, "r²SCAN, half a hole": 531.38, "LAK, whole hole": 531.63}, "In3Zn (4 values)": {"r²SCAN, whole hole": 531.26, "r²SCAN, half a hole": 530.97, "LAK, whole hole": 531.24}, "InZn3 (11 values)": {"r²SCAN, whole hole": 531.52, "r²SCAN, half a hole": 531.24, "LAK, whole hole": 531.45}, "Zn4 (7 values)": {"r²SCAN, whole hole": 531.9, "r²SCAN, half a hole": 531.71, "LAK, whole hole": 531.85}}}, "the mean energy of the most changed O within 4 Å at charge +2, in eV": {"values": 34, "how_many_of_those_are_of_a_form_that": {"leaves a lasting rearrangement of the film": 11, "lies over another that a wider search found at its site": 8}, "mean": {"r²SCAN, whole hole": 538.46, "r²SCAN, half a hole": 538.57, "LAK, whole hole": 538.4}, "standard_deviation": {"r²SCAN, whole hole": 0.31, "r²SCAN, half a hole": 0.36, "LAK, whole hole": 0.3}, "least": {"r²SCAN, whole hole": 537.49, "r²SCAN, half a hole": 537.48, "LAK, whole hole": 537.5}, "mean_by_the_atom's_neighbours,_or_for_a_hydroxyl's_H_by_its_O's": {"In2Zn2 (8 values)": {"r²SCAN, whole hole": 538.25, "r²SCAN, half a hole": 538.33, "LAK, whole hole": 538.21}, "InZn3 (14 values)": {"r²SCAN, whole hole": 538.53, "r²SCAN, half a hole": 538.66, "LAK, whole hole": 538.46}, "Zn4 (8 values)": {"r²SCAN, whole hole": 538.6, "r²SCAN, half a hole": 538.76, "LAK, whole hole": 538.53}}}, "the mean energy of the most changed O within 4 Å at charge 0, in eV": {"values": 27, "how_many_of_those_are_of_a_form_that": {"is shallow in r²SCAN, and may ionise in a larger cell": 15, "relaxes to another structure in HSE06": 1, "leaves a lasting rearrangement of the film": 7}, "mean": {"r²SCAN, whole hole": 538.5, "r²SCAN, half a hole": 538.6, "LAK, whole hole": 538.46}, "standard_deviation": {"r²SCAN, whole hole": 0.3, "r²SCAN, half a hole": 0.33, "LAK, whole hole": 0.29}, "most": {"r²SCAN, whole hole": 539.06, "r²SCAN, half a hole": 539.16, "LAK, whole hole": 539.03}, "mean_by_the_atom's_neighbours,_or_for_a_hydroxyl's_H_by_its_O's": {"In2Zn2 (3 values)": {"r²SCAN, whole hole": 538.64, "r²SCAN, half a hole": 538.77, "LAK, whole hole": 538.61}, "In3Zn (4 values)": {"r²SCAN, whole hole": 538.18, "r²SCAN, half a hole": 538.21, "LAK, whole hole": 538.18}, "InZn3 (11 values)": {"r²SCAN, whole hole": 538.48, "r²SCAN, half a hole": 538.56, "LAK, whole hole": 538.44}, "Zn4 (7 values)": {"r²SCAN, whole hole": 538.55, "r²SCAN, half a hole": 538.71, "LAK, whole hole": 538.49}}}}